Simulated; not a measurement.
{"formula": "Co2SiO4", "space_group": "Pnma", "property": "sound speeds, the Debye temperature, and rough estimates of the thermal conductivity", "method": {"name": "Christoffel's equation for sound, starting from the crystal as relaxed in MS2", "program": "VASP 6.6.1", "in_general": "The elastic constants, from strained cells in the ground state's own method, give the speeds and the Debye temperature. Cahill's model gives the conductivity of a glass, and Slack's formula a rough one for the crystal, with no scattering calculated and the anharmonicity guessed from Poisson's ratio. In our test on 51 measured crystals, with r²SCAN's elastic constants, Slack's was typically off by a factor of 2.6, either way. The ground state's own program gives the stresses. Our own scripts fit the elastic constants to them, and apply the published formulas."}, "values": {"longitudinal_sound_speed_of_a_polycrystal_in_km/s": null, "shear_sound_speed_of_a_polycrystal_in_km/s": null, "Debye_mean_of_the_sound_speeds_in_km/s": null, "highest_sound_speed_in_any_direction_in_km/s": null, "lowest_sound_speed_in_any_direction_in_km/s": null, "acoustic_impedance_of_a_polycrystal_in_MRayl": null, "Debye_temperature_from_the_elastic_constants_in_K": null, "least_lattice_thermal_conductivity_at_300_K_by_Cahill's_model_in_W/(m_K)": null, "lattice_thermal_conductivity_at_300_K_by_Slack's_formula_in_W/(m_K)": null}, "structure": {"cell": {"a": 10.248, "b": 5.983, "c": 4.785}, "sites": [["Co", "4a", 0, 0, 0], ["Co", "4c", 0.2253, 0.25, 0.4925], ["Si", "4c", 0.4059, 0.25, 0.9268], ["O", "4c", 0.0536, 0.25, 0.714], ["O", "4c", 0.4071, 0.25, 0.2669], ["O", "8d", 0.1633, 0.5322, 0.2793]], "relaxed_in": "MS2", "starting_structure": "a measured one from the Crystallography Open Database"}, "notes_on_the_results": {"notes": ["Sound, from the elastic constants by VASP's MS2: not settled. The energy jumps in a strained cell, as it does where the electrons end in another state, so the stresses give no reliable elastic constants."]}, "run_times": {"this_calculation": ["The learned potential PET-OMat, finite-difference Hessian to precondition DFT's relaxation, 13 runs (28 atoms): 27 to 37 s each on 4 vCPUs (AMD EPYC), summing to 6.9 min.", "VASP, MS2 relaxation in a fixed cell for the elastic constants, 12 runs (28 atoms, 64 k-points, spin-polarised): from 74 min (5 steps) to 4.7 h (9 steps) on 32 vCPUs, summing to 33 h.", "VASP, MS2 relaxation in a fixed cell for the elastic constants, unconverged (28 atoms, 64 k-points, spin-polarised, 26 steps): 8.9 h on 32 vCPUs (AMD EPYC).", "VASP, MS2 single point for the elastic constants (28 atoms, 64 k-points, spin-polarised): 63 min on 16 vCPUs (Intel Xeon).", "VASP, MS2 relaxation in a fixed cell for the elastic constants, unfinished (28 atoms, 64 k-points, spin-polarised): 10 h on 32 vCPUs (AMD EPYC).", "Together these used 1670 vCPU-hours."]}}